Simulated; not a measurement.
{"formula": "CsBiZnF6", "space_group": "P-31c", "property": "refractive index and optical absorption", "method": {"name": "r²SCAN with spin–orbit coupling, by independent particles, with the shift that would give HSE06's gap without the coupling, and without excitons, local fields or phonons", "program": "dft", "known_error": "In our tests it missed 15 measured gaps of compounds of Tl, Pb or Bi by 0.4 eV on average, mostly too low, and eight refractive indices were 4% too high."}, "notes": ["Each transition is smeared by 0.1 eV, which limits how well an onset is placed.", "The remaining notes are on the crystal's structure and ground state.", "Without spin–orbit coupling, the gap in r²SCAN of a compound of Pb, Bi or Po can be far wider than the real one, as it is in PbTe and Bi₂Te₃.", "With spin–orbit coupling a gap in r²SCAN is usually too narrow, so it needn't be nearer the real one than the gap without."], "structure": {"cell": {"a": 5.858, "c": 12.643}, "sites": [["Cs", "2b", 0, 0, 0], ["Bi", "2c", "1/3", "2/3", 0.25], ["Zn", "2d", "2/3", "1/3", 0.25], ["F", "12i", 0.0285, 0.4025, 0.6578]], "relaxed_in": "r²SCAN", "starting_structure": "a calculated one from the Alexandria database"}, "values": {"refractive_index_at_long_wavelengths": 1.54, "electronic_permittivity": 2.37, "refractive_index_at_589_nm": 1.56, "refractive_index_at_589_nm_by_polarisation": {"across c": 1.57, "along c": 1.53}, "birefringence_at_long_wavelengths": 0.036, "birefringence_at_589_nm": 0.038, "abbe_number": 36, "onset_of_direct_absorption_at_1_per_μm_eV": 5.5, "onset_above_band_gap_eV": 0.15, "onset_of_direct_absorption_at_10_per_μm_eV": 5.5, "direct_absorption_at_589_nm_per_μm": 0, "efficiency_of_an_ideal_solar_cell_0.5_μm_thick_by_direct_absorption_percent": 0.0}, "ground_state": {"method": "r²SCAN", "program": "dft", "energy_above_hull_meV_per_atom": 67, "magnetic_order": "none"}, "notes_on_the_results": {"notes": ["Every transition is moved up by 0.95 eV, which without the coupling would make the least direct gap 6.25 eV, as in HSE06. The coupling narrows r²SCAN's least direct gap by 0.75 eV, to 4.55 eV, which the shift makes 5.50 eV. It narrows r²SCAN's band gap by 0.61 eV, and the same change turns the 5.96 eV in HSE06 into 5.35 eV.", "All polarisations reach 1 per μm together, at 5.50 eV.", "Up to 13 eV, the mean ε₂, smoothed by 0.1 eV, has 6 peaks, of which the lowest in energy and the most prominent are 2.9 at 5.7 eV, 0.90 at 6.5 eV, 2.6 at 7.5 eV and 1.8 at 9.2 eV.", "Without the coupling, by the same functional and shift, absorption would reach 1 per μm at 6.25 eV, which is 0.29 eV above its band gap of 5.96 eV; the spread between polarisations would be 0.23 eV; the index at 589 nm would be 1.54; the Abbe number would be 44.4; a film's efficiency would be 0.0%."]}, "run_times": {"this_property": ["HSE06 single point with band energies (18 atoms, 32 k-points, bands at 1 k-point): 38 s on 16 vCPUs (Intel Xeon).", "r²SCAN+SOC single point with band energies (18 atoms, 32 k-points, with a search for the band edges over many further k-points): 13 s on 16 vCPUs (Intel Xeon).", "r²SCAN+SOC single point with independent-particle optics (18 atoms, 75 k-points, 2,025-point k-mesh for the optics, 300 bands): 17 min on 16 vCPUs (Intel Xeon).", "r²SCAN single point with independent-particle optics (18 atoms, 75 k-points, 2,025-point k-mesh for the optics, 150 bands): 35 s on 16 vCPUs (AMD EPYC).", "r²SCAN single point with independent-particle optics (18 atoms, 75 k-points, 150 bands, k·p interpolation between the k-points): 77 s on 4 vCPUs (Intel Xeon).", "Together these used 5.1 vCPU-hours."]}}